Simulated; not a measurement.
{"formula": "PtVSe4", "space_group": "Cm", "property": "electric field gradients and quadrupole couplings", "method": {"name": "r²SCAN+rVV10", "program": "dft", "known_error": "In our tests on 74 crystals, none a known magnet or with a U, 83 quadrupole couplings lay typically 10% from the measured ones, but small ones can be far off, and in four salts with nearly degenerate d orbitals Fe's Mössbauer splittings were mostly 1.6 to 3 times too large."}, "notes": ["The gradients are for atoms at rest. Vzz is the tensor's principal value of largest size. A coupling is the size of eQVzz/h, for the isotope's tabulated quadrupole moment Q (Stone, IAEA, INDC(NDS)-0833, 2021). A site's number counts its element's sites in the structure's order.", "Spin–orbit coupling is left out, which can move the gradients at and beside Pt. In our tests it moved some heavy elements' by next to nothing, and Bi's in Bi₂Se₃ by over half.", "The gradients are those of the magnetic state, whose order, uneven filling of the orbitals or slight distortion can give a site a gradient or an asymmetry that the structure's symmetry forbids. Where it makes a site's atoms differ, the largest is given. An NQR line leaves out the hyperfine field of that order, which would split it.", "The remaining notes are on the crystal's structure and ground state.", "Without a U, the gap in r²SCAN+rVV10 of a compound with moments on an open d shell can be several times too narrow.", "r²SCAN+rVV10 can choose the wrong magnetic order, or give one to a crystal that really has none."], "structure": {"cell": {"a": 12.399, "b": 3.594, "c": 5.891, "beta": 100.22}, "sites": [["Pt", "2a", 0, 0, 0], ["V", "2a", 0.4957, 0, 0.5766], ["Se", "2a", 0.1052, 0, 0.4051], ["Se", "2a", 0.3929, 0, 0.1501], ["Se", "2a", 0.6331, 0, 0.9112], ["Se", "2a", 0.8625, 0, 0.6248]], "relaxed_in": "r²SCAN+rVV10", "starting_structure": "a calculated one from the Alexandria database"}, "values": {"sites": {"Pt": {"Vzz_1e21_V_per_m2": null}, "V": {"Vzz_1e21_V_per_m2": 3.7, "asymmetry": 0.26, "Vzz_axis": "towards a neighbouring Se", "isotope": "51V", "quadrupole_coupling_size_MHz": 4.65, "highest_NQR_line_MHz": 0.989}, "Se1": {"Vzz_1e21_V_per_m2": 32.1, "asymmetry": 0.22}, "Se2": {"Vzz_1e21_V_per_m2": -30.3, "asymmetry": 0.32}, "Se3": {"Vzz_1e21_V_per_m2": -26.3, "asymmetry": 0.04}, "Se4": {"Vzz_1e21_V_per_m2": 27.1, "asymmetry": 0.28}}}, "ground_state": {"method": "r²SCAN+rVV10", "program": "dft", "energy_above_hull_meV_per_atom": 49, "magnetic_order": "ferromagnetic"}, "notes_on_the_results": {"notes": ["In 10²¹ V/m², Vzz comes out as +3.02 (asymmetry 0.47) at Pt. That isn't given as a value, since it's what is left of large parts that cancel, on which our codes have disagreed.", "By Löwdin's projections, V's d orbitals hold 3.76 electrons, and dxy + dx²−y² − (dxz + dyz)/2 − dz² is +0.28, with z along the axis of Vzz. These counts move charge from anions to cations, so they compare only between sites with like neighbours, and to about 0.03 electron. A positive imbalance makes Vzz more positive, but uneven p orbitals, which aren't counted, often outweigh it."]}, "run_times": {"this_property": ["r²SCAN+rVV10 single point with electric field gradients (6 atoms, 384 k-points, spin-polarised): 38 s on 16 vCPUs (AMD EPYC).", "r²SCAN+rVV10 single point (6 atoms, 384 k-points, spin-polarised): 40 s on 16 vCPUs (AMD EPYC).", "Together these used 21 vCPU-minutes."]}}